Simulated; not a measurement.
{"material": "amorphous Si₅₅H₄₅ at 2.042 g/cm³", "family": "covalent amorphous films", "design": {"base": "Si", "second": "H", "second_percent": 45, "third": null, "third_percent": 0, "fourth": null, "fourth_percent": 0, "packing": 99}, "nominal_atomic_percent": {"H": 45.0, "Si": 55.0}, "method": "Learned potentials (NEPs) cooled 6 melts of about 147 atoms (starting temperature 1900 to 2100 K) at 4.2 to 270 K/ps, at the design's density. Of several coolings of each, the amorphous one of lowest energy was annealed by the learned potential PET-MAD. The amorphous ones were 6 from NEP89. r²SCAN+rVV10 then relaxed each glass's atoms at 0 K. Springs hindered gas molecules from forming while it was hot, and where there is Si they also hinder any O from bonding to C or H. The density is an input. So fast a quench leaves far more dangling bonds than a real film has, and the composition may really crystallise or unmix. VASP then calculated the cells in r²SCAN+rVV10 at one k-point, without spin. A cell counts as relaxed if no force is over 0.15 eV/Å. A learned potential proposes how the ions follow a strain or a field, and directions in which it slides are pinned. That can leave one cell's modulus a fifth too high. The moduli are Voigt's averages, an upper bound. Neighbours are counted within 0.4 Å of the sum of their covalent radii but not across four-membered rings, and their means are over the atoms other than hydrogen. The mean bond length averages each kind of bond's median, and leaves out bonds to hydrogen. The formation energy is from the elements' crystals and molecules, whose runs had their own cutoff and k-meshes, with no correction. The electrons' responses are plain r²SCAN's. The spectrum is of independent electrons on a finer mesh, with the empty bands raised by HSE06's shift. The index is at 633 nm, from ε∞ in a finite field, with that spectrum's dispersion. A defect's absorption can pull a cell's index below √ε∞.", "check_against_measurements": {"summary": "Against measurements on deposited films, at their measured densities, this method's mean error, and its root-mean-square error in a change, were: Young's modulus 15% high and 31% (9 cases, and 4 with no value); index 31% high and 76% (10 cases, and 7 with no value); dielectric constant κ 4% low and 23% (13 cases, and 1 with no value). Over amorphous materials of all sorts, they were 1% high and 2% for 50 bond lengths, and 1% high and 13% for 53 coordination numbers. The index did no better than predicting no change. No formation energy or thermal conductivity was compared.", "properties": {"Young's modulus": {"bar": "missed, with an error in a change of 31%, against a bar of 22% and 143% for predicting no change", "least_change_taken_as_resolved": "37%"}, "dielectric constant κ": {"bar": "missed, with an error in a change of 23%, against a bar of 15% and 40% for predicting no change", "least_change_taken_as_resolved": "27%"}, "mean bond length": {"bar": "missed, with an error in a change of 2.7% among films, against a bar of 2% and 22% for predicting no change", "least_change_taken_as_resolved": "4%"}, "mean coordination number": {"bar": "missed, with an error in a change of 13% (15% among films), against a bar of 10% and 69% for predicting no change", "least_change_taken_as_resolved": "17%"}}, "failed": {"refractive index": "an error in a change of 76%, against a bar of 3.5% and 18% for predicting no change"}}, "density_g_per_cm3": {"mean": 2.042, "standard_error": 0.0, "cells": 6}, "youngs_modulus_gpa": {"mean": 71.884, "standard_error": 2.473, "cells": 6}, "refractive_index": {"mean": 3.238, "standard_error": 0.033, "cells": 3}, "static_dielectric_constant": {"mean": 11.413, "standard_error": 0.155, "cells": 3}, "mean_coordination": {"mean": 4.008, "standard_error": 0.008, "cells": 6}, "mean_bond_length_angstrom": {"mean": 2.316, "standard_error": 0.001, "cells": 6}, "formation_energy_ev_per_atom": {"mean": 0.2, "standard_error": 0.005, "cells": 6}, "pressure_gpa": {"mean": 5.511, "standard_error": 0.141, "cells": 6}, "reuss_lower_bound_on_youngs_modulus_gpa": 69.065, "neighbours": {"H": {"Si": {"number": 1.015, "median_distance_angstrom": 1.485}}, "Si": {"H": {"number": 0.831, "median_distance_angstrom": 1.485}, "Si": {"number": 3.178, "median_distance_angstrom": 2.316}}}, "notes_on_the_results": {"remarks": ["Cell 4 gave no response to a field. Its gap in r²SCAN is under 0.25 eV, which is too narrow for a finite field.", "HSE06's highest filled and lowest empty levels at Γ, which may be a defect's, lie 0.74, 1.02, 1.12, 0.44 eV apart in the cells. It puts the six levels on each side of the gap 0.41 eV further apart, on average, than r²SCAN does.", "The cells' own indices are 3.284, 3.173, 3.257.", "These cells' mean spectrum absorbs at the index's wavelength (α is about 40,000 cm⁻¹), so that figure is the real part."]}, "run_times": ["melt and quenches on learned NEPs in LAMMPS, and an anneal on PET-MAD-S 1.6, 6 runs (146 to 147 atoms): 3,704 to 7,616 s each on 4 vCPUs (AMD EPYC, Intel Xeon).", "r²SCAN+rVV10 relaxation in VASP, 6 runs (146 to 147 atoms): 294 to 981 s each on 16 vCPUs (AMD EPYC, Intel Xeon).", "r²SCAN response to a field in VASP, 3 runs (146 to 147 atoms): 892 to 1,411 s each on 16 vCPUs (AMD EPYC).", "r²SCAN+rVV10 force constants in VASP, 3 runs (146 to 147 atoms): 467 to 565 s each on 16 vCPUs (AMD EPYC, Intel Xeon).", "r²SCAN+rVV10 elastic constants in VASP, 6 runs (146 to 147 atoms): 502 to 735 s each on 16 vCPUs (AMD EPYC, Intel Xeon).", "HSE06 levels in VASP, 4 runs (146 to 147 atoms): 49 to 101 s each on 16 vCPUs (AMD EPYC, Intel Xeon).", "r²SCAN optical spectrum in VASP, 4 runs (146 to 147 atoms): 211 to 523 s each on 16 vCPUs (AMD EPYC, Intel Xeon).", "r²SCAN response to a field in VASP, with no result: 54 s on 16 vCPUs (AMD EPYC)."]}